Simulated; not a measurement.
{"formula": "Ir3Si5", "space_group": "P2_1/c", "property": "electric field gradients and quadrupole couplings", "method": {"name": "r²SCAN", "program": "dft", "known_error": "These runs use's own PAW data, which differ from the ground state's."}, "notes": ["The gradients are for atoms at rest. Vzz is the tensor's principal value of largest size. A coupling is the size of eQVzz/h, for the isotope's tabulated quadrupole moment Q (Stone, IAEA, INDC(NDS)-0833, 2021). A site's number counts its element's sites in the structure's order.", "Spin–orbit coupling is left out, which can move the gradients at and beside Ir. In our tests it moved some heavy elements' by next to nothing, and Bi's in Bi₂Se₃ by over half.", "The remaining notes are on the crystal's structure and ground state.", "In an intermetallic compound, boride, carbide or silicide of a transition metal, the gap in r²SCAN can be too wide as well as too narrow."], "caution": "Some of these results are doubtful; see the notes after them.", "values": {"sites": {"Ir1": {"Vzz_1e21_V_per_m2": 16.7, "asymmetry": 0.74, "Vzz_axis": "at 58° to its shortest bond (to Si)", "isotope": "191Ir", "quadrupole_coupling_size_MHz": 329, "highest_NQR_line_MHz": 179}, "Ir2": {"Vzz_1e21_V_per_m2": -12.4, "asymmetry": 0.89, "Vzz_axis": "at 30° to its shortest bond (to Si)", "isotope": "191Ir", "quadrupole_coupling_size_MHz": 245, "highest_NQR_line_MHz": 138}, "Ir3": {"Vzz_1e21_V_per_m2": 15.9, "asymmetry": 0.82, "Vzz_axis": "at 64° to its shortest bond (to Si)", "isotope": "191Ir", "quadrupole_coupling_size_MHz": 314, "highest_NQR_line_MHz": 174}, "Ir4": {"Vzz_1e21_V_per_m2": -17.4, "asymmetry": 0.86, "Vzz_axis": "at 56° to its shortest bond (to Si)", "isotope": "191Ir", "quadrupole_coupling_size_MHz": 344, "highest_NQR_line_MHz": 192}, "Ir5": {"Vzz_1e21_V_per_m2": -15.3, "asymmetry": 0.78, "Vzz_axis": "at 76° to its shortest bond (to Si)", "isotope": "191Ir", "quadrupole_coupling_size_MHz": 301, "highest_NQR_line_MHz": 165}, "Ir6": {"Vzz_1e21_V_per_m2": -20.9, "asymmetry": 0.68, "Vzz_axis": "at 71° to its shortest bond (to Si)", "isotope": "191Ir", "quadrupole_coupling_size_MHz": 412, "highest_NQR_line_MHz": 221}, "Si1": {"Vzz_1e21_V_per_m2": 4.71, "asymmetry": 0.72}, "Si2": {"Vzz_1e21_V_per_m2": 6.35, "asymmetry": 0.47}, "Si3": {"Vzz_1e21_V_per_m2": -4.44, "asymmetry": 0.52}, "Si4": {"Vzz_1e21_V_per_m2": -4.23, "asymmetry": 0.42}, "Si5": {"Vzz_1e21_V_per_m2": 3.68, "asymmetry": 0.96}, "Si6": {"Vzz_1e21_V_per_m2": -3.47, "asymmetry": 0.89}, "Si7": {"Vzz_1e21_V_per_m2": 4.39, "asymmetry": 0.86}, "Si8": {"Vzz_1e21_V_per_m2": 4.89, "asymmetry": 0.82}, "Si9": {"Vzz_1e21_V_per_m2": -3.54, "asymmetry": 0.49}, "Si10": {"Vzz_1e21_V_per_m2": -6.93, "asymmetry": 0.25}}}, "structure": {"cell": {"a": 6.427, "b": 14.223, "c": 11.563, "beta": 116.51}, "sites": [["Ir", "4e", 0.0491, 0.2475, 0.2557], ["Ir", "4e", 0.0801, 0.5432, 0.2725], ["Ir", "4e", 0.2332, 0.6642, 0.9941], ["Ir", "4e", 0.236, 0.6662, 0.6329], ["Ir", "4e", 0.4283, 0.0983, 0.1111], ["Ir", "4e", 0.4324, 0.0933, 0.6033], ["Si", "4e", 0.0482, 0.1495, 0.0912], ["Si", "4e", 0.0732, 0.1573, 0.4316], ["Si", "4e", 0.1339, 0.1094, 0.6716], ["Si", "4e", 0.1387, 0.1133, 0.8912], ["Si", "4e", 0.2569, 0.5105, 0.924], ["Si", "4e", 0.2587, 0.5123, 0.7052], ["Si", "4e", 0.328, 0.5566, 0.165], ["Si", "4e", 0.3507, 0.5627, 0.5086], ["Si", "4e", 0.3827, 0.7482, 0.8562], ["Si", "4e", 0.4473, 0.2197, 0.3066]], "relaxed_in": "r²SCAN", "starting_structure": "a calculated one from the Materials Project"}, "ground_state": {"method": "r²SCAN", "program": "dft", "energy_above_hull_meV_per_atom": 0, "magnetic_order": "none"}, "notes_on_the_results": {"notes": ["By Löwdin's projections in the DFT code, Ir1's d orbitals hold 8.09 electrons, and dxy + dx²−y² − (dxz + dyz)/2 − dz² is +0.08, with z along the axis of Vzz; Ir4's d orbitals hold 8.09 electrons, and dxy + dx²−y² − (dxz + dyz)/2 − dz² is −0.04, with z along the axis of Vzz; Ir6's d orbitals hold 8.07 electrons, and dxy + dx²−y² − (dxz + dyz)/2 − dz² is −0.02, with z along the axis of Vzz. These counts move charge from anions to cations, so they compare only between sites with like neighbours, and to about 0.03 electron. A positive imbalance makes Vzz more positive, but uneven p orbitals, which aren't counted, often outweigh it.", "The gradient at Ir1, Ir2, Ir3, Ir4, Ir5 and Ir6 is less sure than the known error says.", "Where the asymmetry is near 1, Vzz's sign and axis say little."]}, "run_times": {"this_property": ["r²SCAN single point with electric field gradients (64 atoms, 48 k-points): 31 s on 16 vCPUs (Intel Xeon).", "r²SCAN single point (64 atoms, 48 k-points): 56 s on 16 vCPUs (AMD EPYC).", "Together these used 23 vCPU-minutes."]}}